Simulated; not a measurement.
{"formula": "YCoGe", "space_group": "Pnma", "property": "relaxed structure and formation energy", "method": {"name": "r²SCAN", "program": "dft", "known_error": "On magnetic metals in our tests, it missed measured formation enthalpies by 0.08 eV per atom and volumes by 2% on average. Its competing phases and elements may have used one too. Put on one zero, their energies agreed within 0.13 meV per atom in nine of ten, but about one magnetic run in fifty ended in another state."}, "notes": ["A learned potential took the relaxation's first steps, and DFT finished it. No distortion of lower symmetry was looked for, except any that an order of spins or orbitals brings, so the crystal may be unstable against one.", "The hull is built from a list of measured and predicted phases of these elements, in the same method. Most of those were relaxed by a learned potential and then loosely by DFT, which in a few left the potential's cell as it was.", "In our tests the cohesive energies of 22 transition metals missed by 0.4 eV per atom on average, and a compound carries its elements' errors in proportion.", "The states at the Fermi level are averaged over about 0.1 eV.", "The formation energy is relative to hcp Y (ferromagnetic in r²SCAN, unlike the real metal; the moments lower it by about 40 meV per atom), ferromagnetic fcc Co (lower in r²SCAN than its usual form) and diamond Ge.", "A real form can lie above another if it is made at high pressure or temperature. DFT can also misrank two forms, as r²SCAN puts rutile above anatase, and hcp Co above bcc.", "r²SCAN puts the magnetic metals Cr, Fe and Co too low in energy beside many of their compounds, so one that has been made can seem unstable, most of all where that element is among its competing phases. In our tests, the formation energies of CoSb, Co₂P, Zr₂Co, HfCo₂, FeGe, FeSi and Cr₃Si lay about 0.1 to 0.2 eV per atom above measured ones, but those of Pt's alloys with Cr or Fe (CrPt₃, FePt, FePt₃ and Fe₃Pt) lay about as far below.", "A non-collinear magnetic order, of which none was calculated, may be lower.", "r²SCAN can give a metal moments that are too large, or that the real one lacks, and can choose the wrong order."], "caution": "Some of these results are doubtful; see the notes after them.", "values": {"formation_energy_eV_per_atom": -0.632, "energy_above_hull_meV_per_atom": 26, "cohesive_energy_eV_per_atom": 4.87, "band_gap_eV": 0.0, "states_at_fermi_level_per_eV_per_atom": 0.46, "unenhanced_sommerfeld_coefficient_mJ_per_K2_per_mol_of_atoms": 1.09, "density_g_per_cm3": 6.83, "volume_Å3_per_atom": 17.86, "magnetic_order": "antiferromagnetic", "kind_of_order_is_decided_in_this_method": true, "net_moment_μB_per_formula_unit": 0.0, "dimensions_of_bonding": 3, "is_polar": false, "nearest_neighbours_Å": {"Co–Ge": 2.45, "Y–Co": 2.86}, "neighbours": {"Y": "6 Co (4 at 2.86 to 3.00 and 2 at 3.43 Å), 6 Ge at 2.98 to 3.18 Å and 4 Y (2 at 3.56 and 2 at 3.61 Å)", "Co": "4 Ge (2 at 2.45, 1 at 2.52 and 1 at 2.63 Å), 6 Y (4 at 2.86 to 3.00 and 2 at 3.43 Å) and 2 Co at 3.16 Å", "Ge": "4 Co (2 at 2.45, 1 at 2.52 and 1 at 2.63 Å) and 6 Y at 2.98 to 3.18 Å"}, "shortest_distances_of_other_pairs_Å": {"Ge–Ge": 3.84}, "lowest_mixture_of_other_formulas": [{"formula": "Y4Ge3", "space_group": "I-43d", "share_of_atoms": 0.467, "formation_energy_eV_per_atom": -1.013, "structure_is_by_analogy": true}, {"formula": "YCo2Ge2", "space_group": "I4/mmm", "share_of_atoms": 0.333, "formation_energy_eV_per_atom": -0.557, "structure_is_from": "the Materials Project"}, {"formula": "Co", "share_of_atoms": 0.2}], "energy_above_that_mixture_meV_per_atom": 26}, "measured": ["Measurements find no magnetic order, down to 0.3 K, by specific heat, on a single crystal (Karube et al., arXiv:1104.4246, 2011).", "The measured Sommerfeld coefficient is 6.6 mJ/K² per mole of formula units, below 10 K, from the specific heat, on a single crystal (Karube et al., arXiv:1104.4246, 2011).", "Measured: Sommerfeld coefficient 2.2 mJ/(K² mol of atoms) (below 10 K, from the specific heat, on a single crystal)."], "structure": {"cell": {"a": 6.978, "b": 4.244, "c": 7.235}, "sites": [["Y", "4c", 0.0136, 0.25, 0.2017], ["Co", "4c", 0.3448, 0.25, 0.9374], ["Ge", "4c", 0.2041, 0.25, 0.6003]], "relaxed_in": "r²SCAN", "before_relaxation": {"source": "a calculated one from the Materials Project", "space_group": "Pnma", "cell": {"a": 6.993, "b": 4.239, "c": 7.219}, "sites": [["Y", "4c", 0.0131, 0.25, 0.2025], ["Co", "4c", 0.3398, 0.25, 0.9329], ["Ge", "4c", 0.2021, 0.25, 0.5988]]}}, "notes_on_the_results": {"notes": ["Another structure of this formula, one built by analogy with a form of CeCoGe, in space group P4/nmm, lies 19 meV per atom below the crystal. That structure has a formation energy of −0.651 eV per atom and 18.6 Å³ per atom, and is listed with 6 atoms in its primitive cell. On its own mesh of k-points, that structure's gap is zero in r²SCAN.", "The relaxed crystal is itself among the listed phases, one from the Materials Project, and the Materials Project or the COD lists a sample in its space group.", "In its magnetic order, a distortion strains the crystal by up to 0.4% and shifts atoms by up to 0.02 Å, which is averaged out in the structure that is given."]}, "run_times": {"relaxation_and_ground_state": ["r²SCAN single point, 19 runs: from 9 s (12 atoms, 48 k-points, spin-polarised) to 5.7 min (24 atoms, 120 k-points, spin-polarised, light settings) on 4 vCPUs, summing to 27 min.", "r²SCAN single point, 5 runs (spin-polarised): from 21 s (12 atoms, 240 k-points, light settings) to 84 s (24 atoms, 6×6×6 k-mesh) on 16 vCPUs, summing to 3.7 min.", "r²SCAN relaxation, 2 runs (12 atoms, 180 k-points, spin-polarised, 7 steps): 96 s to 1.9 min each on 4 vCPUs.", "r²SCAN relaxation, 3 runs (24 atoms, spin-polarised): from 26 s (96 k-points, 5 steps) to 61 s (105 k-points, 5 steps) on 16 vCPUs, summing to 2.5 min.", "r²SCAN single point with band energies (24 atoms, 216 k-points, bands at 180 k-points, spin-polarised): 6 s on one H100 GPU.", "Together these used 3.7 vCPU-hours and 6 s of an H100."]}}